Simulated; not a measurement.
{"formula": "CaPb2Sn3Te6", "space_group": "C2/m", "property": "Bader charges", "method": {"name": "r²SCAN+rVV10, with Bader's analysis of the density", "program": "our DFT code", "known_error": "In our tests on over 100 crystals, our DFT code's and VASP's mean charges of an element differed by 0.01 e in the median, and by about 0.3 e at most, in perchlorates, where our DFT code's match a calculation with all the electrons."}, "notes": ["Sites are numbered by element in the order of the structure's list, and are given only where an element's atoms differ by 0.05 e or more.", "A Bader charge is not an oxidation state: in a salt it's usually smaller, and in an alloy it also counts how the atoms share the space.", "Our own script averages the atoms' charges, and gives any maximum of the density on a bond between two like atoms of a non-metal or metalloid to those atoms.", "The values leave out spin–orbit coupling.", "The remaining notes are on the crystal's structure and ground state.", "The ground state's two gaps alone don't show whether spin–orbit coupling has inverted the bands.", "Without spin–orbit coupling, the gap in r²SCAN+rVV10 of a compound of Pb, Bi or Po can be far wider than the real one, as it is in PbTe and Bi₂Te₃.", "With spin–orbit coupling a gap in r²SCAN+rVV10 is usually too narrow, unless the bands are inverted, so it needn't be nearer the real one than the gap without."], "values": {"mean_charges_e": {"Ca": 1.46, "Pb": 0.73, "Sn": 0.75, "Te": -0.86}, "charges_of_unlike_sites_e": {"Te1": -0.73, "Te2": -0.86, "Te3": -0.99}, "mean_basin_volumes_Å3": {"Ca": 15.2, "Pb": 27.6, "Sn": 25.7, "Te": 41.0}}, "structure": {"cell": {"a": 19.739, "b": 4.519, "c": 9.067, "beta": 103.37}, "sites": [["Ca", "2a", 0, 0, 0], ["Pb", "4i", 0.3337, 0, 0.6676], ["Sn", "2c", 0, 0, 0.5], ["Sn", "4i", 0.3337, 0, 0.1666], ["Te", "4i", 0.1652, 0, 0.5875], ["Te", "4i", 0.1659, 0, 0.077], ["Te", "4i", 0.4976, 0, 0.2478]], "relaxed_in": "r²SCAN+rVV10", "starting_structure": "a calculated one from the Alexandria database"}, "ground_state": {"method": "r²SCAN+rVV10", "program": "our DFT code", "energy_above_hull_meV_per_atom": 22, "magnetic_order": "none"}, "run_times": {"this_property": ["Our DFT code, r²SCAN+rVV10 single point with Bader charges (12 atoms, 108 k-points): 21 s on 16 vCPUs (Intel Xeon)."]}}